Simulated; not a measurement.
{"material": "amorphous Hf₀.₉Ti₀.₁O₂ on SiGe₃", "family": "amorphous insulators on silicon, germanium and other cubic channels", "design": {"channel": "SiGe3", "host": "Hf", "guest": "Ti", "share": 0.1, "nitrogen": 0}, "what": "one periodic stack of amorphous Hf₀.₉Ti₀.₁O₂ and SiGe₃(001), with two interfaces", "formula": "Hf36Ti4Ge64O96Si24", "method": "A stack is periodic, with two abrupt interfaces on SiGe₃(001), and has no native oxide, interlayer, hydrogen or fixed charge. The insulator has just enough extra anions to take the electrons of the faces' cut bonds. The channel is an unstrained, ordered cell of eight atoms, and not a random alloy. The insulator was melted and quenched between the faces by the learned potential PET-MAD, with every mass set to 25 u, under restraints that keep the channel whole, its back bonds free of anions, the anions apart and the film unpolarised. Then r²SCAN relaxed it for up to about eight steps at one k-point, with the channel's inner planes held, and lined up the two sides by the potentials at their atoms. The insulator's edges are medians over 6 cells of the glass alone, which PET-MAD quenched and r²SCAN relaxed. They are from PBE0 with 1/ε∞ of exact exchange, in one snapshot of PET-MAD's zero-point and 300 K vibrations. The channel's edges are HSE06's at r²SCAN's lattice, with the valence edge raised as spin–orbit coupling raises r²SCAN's. The code is our DFT code, but for the channel's lattice and spin–orbit shift and the glass's ε∞, which are VASP's.", "check_against_measurements": {"summary": "This method failed its check, against internal photoemission from one group on 12 channels and photoemission from seven groups on silicon. Between channels, a change in the insulator's conduction edge over the channel's valence edge was 0.68 eV off (root mean square), where 0.5 was allowed and predicting no change gives 0.70. A change of insulator was 0.69 eV off for electrons, against 0.64, and 0.87 for holes, against 0.92. Without silica, both were about twice as far off as predicting no change. Against internal photoemission, the conduction edges of insulators other than silica lay 0.5 eV too low on silicon, on average, and 0.5 eV too high on germanium. Barriers for holes were 0.7 eV too high on average, and Al₂O₃'s and HfO₂'s on silicon 0.9 to 2.3 eV too high. Nine of the alloy channels weren't compared, SiGe among them. The channel's gap, which the barrier for electrons subtracts, is unchecked, as are the density, the permittivity and the bonds.", "properties": {}}, "caveats": ["The potential feels no long-range field, and it sets where the ions near the interface end up, and so the interface's dipole. Melting eight pairs again in r²SCAN moved their mean barriers by up to 0.7 eV, and the standard errors leave that out.", "A stack has a gap if r²SCAN gives it over 0.3 eV at its one k-point. The others are averaged in, and the mean is unsound if they are the majority.", "By our own rule, a cell is partly crystallised if its cations' strongest Bragg peak is over half a perfect crystal's. Glassy ones have 0.15 to 0.4 of it, and some lie between.", "The hybrid's gaps of these glasses can miss those of real films by about 2 eV either way. Silica's is 9.9 eV against a measured 8.9 (Afanas'ev and Stesmans, 2000)."], "this_stack": {"electron_barrier_ev": 1.696, "hole_barrier_ev": 3.308, "r2scan_gap_at_one_k_point_ev": 1.09}, "mean_of_all_stacks": {"electron_barrier_ev": 2.162, "hole_barrier_ev": 2.843, "percent_with_a_gap": 100.0}, "partly_crystallised": false, "strongest_bragg_peak_of_the_cations": 0.233, "mean_atom_of_the_channel_faces": {"bonds_to_insulator_anions": 2.062, "bonds_to_insulator_cations": 0.0, "bonds_along_the_face": 0.0, "share_with_under_four_bonds": 0.0}, "largest_force_left_ev_angstrom": 0.594, "quench_ps": 13.8, "structure_from_learned_potential": {"lattice_angstrom": [[11.229, 0.0, 0.0], [0.0, 11.229, 0.0], [0.0, 0.0, 30.561]], "sites_fractional": [["Ge", 0.9745, 0.9666, 0.4579], ["Ge", 0.2685, 0.269, 0.4563], ["Ge", 0.9999, 0.5269, 0.4646], ["Ge", 0.2312, 0.7364, 0.4662], ["Ge", 0.5154, 0.0366, 0.4638], ["Ge", 0.7246, 0.2494, 0.4561], ["Ge", 0.4902, 0.4726, 0.46], ["Ge", 0.7636, 0.7609, 0.4552], ["Ge", 0.374, 0.1251, 0.4112], ["Ge", 0.3717, 0.6218, 0.4189], ["Ge", 0.8677, 0.1225, 0.4163], ["Ge", 0.8738, 0.6269, 0.4089], ["Si", 0.1196, 0.3828, 0.4178], ["Si", 0.1268, 0.8719, 0.414], ["Si", 0.6188, 0.3758, 0.4072], ["Si", 0.6208, 0.8844, 0.4176], ["Si", 0.2482, 0.9967, 0.3689], ["Si", 0.2464, 0.5003, 0.3706], ["Si", 0.7458, 0.9988, 0.3694], ["Si", 0.7486, 0.498, 0.3668], ["Ge", 0.999, 0.2516, 0.3714], ["Ge", 0.0059, 0.7518, 0.3665], ["Ge", 0.4975, 0.2485, 0.3649], ["Ge", 0.4981, 0.7528, 0.372], ["Ge", 0.1264, 0.1236, 0.3215], ["Ge", 0.3736, 0.3764, 0.3215], ["Ge", 0.1264, 0.6236, 0.3215], ["Ge", 0.3736, 0.8764, 0.3215], ["Ge", 0.6264, 0.1236, 0.3215], ["Ge", 0.8736, 0.3764, 0.3215], ["Ge", 0.6264, 0.6236, 0.3215], ["Ge", 0.8736, 0.8764, 0.3215], ["Ge", 0.0014, 0.9986, 0.2745], ["Ge", 0.2486, 0.2514, 0.2745], ["Ge", 0.0014, 0.4986, 0.2745], ["Ge", 0.2486, 0.7514, 0.2745], ["Ge", 0.5014, 0.9986, 0.2745], ["Ge", 0.7486, 0.2514, 0.2745], ["Ge", 0.5014, 0.4986, 0.2745], ["Ge", 0.7486, 0.7514, 0.2745], ["Ge", 0.3736, 0.1236, 0.2286], ["Ge", 0.3736, 0.6236, 0.2286], ["Ge", 0.8736, 0.1236, 0.2286], ["Ge", 0.8736, 0.6236, 0.2286], ["Si", 0.1264, 0.3764, 0.2286], ["Si", 0.1264, 0.8764, 0.2286], ["Si", 0.6264, 0.3764, 0.2286], ["Si", 0.6264, 0.8764, 0.2286], ["Si", 0.2486, 0.9986, 0.1837], ["Si", 0.2486, 0.4986, 0.1837], ["Si", 0.7486, 0.9986, 0.1837], ["Si", 0.7486, 0.4986, 0.1837], ["Ge", 0.0014, 0.2514, 0.1837], ["Ge", 0.0014, 0.7514, 0.1837], ["Ge", 0.5014, 0.2514, 0.1837], ["Ge", 0.5014, 0.7514, 0.1837], ["Ge", 0.1264, 0.1236, 0.1378], ["Ge", 0.3736, 0.3764, 0.1378], ["Ge", 0.1264, 0.6236, 0.1378], ["Ge", 0.3736, 0.8764, 0.1378], ["Ge", 0.6264, 0.1236, 0.1378], ["Ge", 0.8736, 0.3764, 0.1378], ["Ge", 0.6264, 0.6236, 0.1378], ["Ge", 0.8736, 0.8764, 0.1378], ["Ge", 0.9983, 0.0022, 0.089], ["Ge", 0.2542, 0.2451, 0.0952], ["Ge", 0.9985, 0.5031, 0.0901], ["Ge", 0.2505, 0.7535, 0.0879], ["Ge", 0.5089, 0.9933, 0.088], ["Ge", 0.755, 0.2495, 0.0887], ["Ge", 0.5026, 0.5008, 0.0877], ["Ge", 0.7492, 0.7559, 0.0888], ["Ge", 0.3708, 0.1187, 0.048], ["Ge", 0.368, 0.6224, 0.0391], ["Ge", 0.855, 0.1035, 0.0394], ["Ge", 0.8731, 0.6297, 0.0423], ["Si", 0.136, 0.3733, 0.0532], ["Si", 0.1363, 0.8909, 0.0427], ["Si", 0.6403, 0.3826, 0.0424], ["Si", 0.6443, 0.8859, 0.0365], ["Si", 0.2351, 0.0374, 0.9948], ["Si", 0.2747, 0.4498, 0.0029], ["Si", 0.7817, 0.9197, 0.9707], ["Si", 0.7292, 0.5347, 0.9947], ["Ge", 0.012, 0.2393, 0.0127], ["Ge", 0.0054, 0.7668, 0.0002], ["Ge", 0.4935, 0.2549, 0.0081], ["Ge", 0.5174, 0.7433, 0.9964], ["Hf", 0.2513, 0.269, 0.66], ["Hf", 0.8045, 0.6479, 0.7299], ["Hf", 0.7077, 0.3708, 0.7986], ["O", 0.8228, 0.2723, 0.7586], ["Hf", 0.062, 0.9899, 0.569], ["O", 0.4969, 0.2601, 0.5672], ["O", 0.7421, 0.6068, 0.5846], ["O", 0.0391, 0.4168, 0.7727], ["O", 0.3497, 0.2539, 0.7195], ["O", 0.5178, 0.1741, 0.9592], ["O", 0.97, 0.9547, 0.7434], ["O", 0.7184, 0.3843, 0.5833], ["O", 0.1685, 0.5606, 0.5871], ["Hf", 0.109, 0.2591, 0.9194], ["Hf", 0.4682, 0.5164, 0.6657], ["Hf", 0.9571, 0.7478, 0.8409], ["Hf", 0.1434, 0.5785, 0.9157], ["O", 0.2443, 0.2409, 0.5982], ["O", 0.1357, 0.4045, 0.6823], ["O", 0.8065, 0.4177, 0.8488], ["Ti", 0.9451, 0.8007, 0.6371], ["O", 0.4896, 0.8006, 0.9401], ["Hf", 0.0556, 0.7935, 0.7391], ["O", 0.7762, 0.0221, 0.8285], ["Hf", 0.4079, 0.9276, 0.9034], ["O", 0.9085, 0.7724, 0.6972], ["O", 0.844, 0.1149, 0.6939], ["O", 0.5728, 0.5955, 0.8902], ["Hf", 0.3586, 0.076, 0.7418], ["O", 0.2403, 0.1991, 0.5055], ["O", 0.0179, 0.9555, 0.6418], ["O", 0.2292, 0.708, 0.7549], ["O", 0.6911, 0.0419, 0.754], ["O", 0.783, 0.3592, 0.4908], ["Hf", 0.8823, 0.0921, 0.7688], ["Hf", 0.0769, 0.0494, 0.6953], ["Ti", 0.5426, 0.6216, 0.7677], ["O", 0.5916, 0.8802, 0.6606], ["O", 0.288, 0.7829, 0.5171], ["O", 0.9946, 0.0846, 0.8223], ["O", 0.9537, 0.2092, 0.8935], ["O", 0.0482, 0.9999, 0.5059], ["Hf", 0.5922, 0.0477, 0.82], ["O", 0.2883, 0.8672, 0.8607], ["O", 0.6483, 0.2179, 0.8394], ["O", 0.9897, 0.905, 0.8761], ["O", 0.5983, 0.2989, 0.7452], ["O", 0.2814, 0.5311, 0.8159], ["Hf", 0.4298, 0.3489, 0.7648], ["O", 0.4114, 0.3609, 0.6436], ["O", 0.459, 0.0927, 0.875], ["O", 0.9281, 0.7046, 0.7788], ["O", 0.4726, 0.7192, 0.7223], ["Hf", 0.4384, 0.5218, 0.8626], ["Ti", 0.5916, 0.3093, 0.6098], ["O", 0.7794, 0.0209, 0.9321], ["O", 0.727, 0.6582, 0.495], ["O", 0.8086, 0.8339, 0.6159], ["O", 0.2372, 0.0067, 0.5686], ["O", 0.7202, 0.2895, 0.9258], ["O", 0.4611, 0.504, 0.733], ["O", 0.3077, 0.9796, 0.9543], ["O", 0.6651, 0.7536, 0.7595], ["O", 0.7323, 0.7986, 0.9484], ["Hf", 0.0414, 0.6394, 0.5566], ["O", 0.1817, 0.9113, 0.7188], ["O", 0.2526, 0.0953, 0.6823], ["O", 0.5706, 0.8999, 0.8663], ["O", 0.5127, 0.6315, 0.6226], ["O", 0.0329, 0.8084, 0.5757], ["Hf", 0.8809, 0.1813, 0.6329], ["Hf", 0.3465, 0.1632, 0.556], ["O", 0.4426, 0.3433, 0.8812], ["O", 0.621, 0.147, 0.4812], ["O", 0.0331, 0.1784, 0.7418], ["Hf", 0.3211, 0.201, 0.8449], ["O", 0.6302, 0.4238, 0.6586], ["O", 0.4526, 0.177, 0.7942], ["O", 0.0671, 0.6992, 0.9514], ["O", 0.8025, 0.5119, 0.9499], ["O", 0.9211, 0.8945, 0.9821], ["O", 0.0384, 0.4389, 0.8904], ["Hf", 0.1378, 0.988, 0.8384], ["O", 0.5615, 0.4892, 0.5103], ["O", 0.3959, 0.9181, 0.7081], ["O", 0.9351, 0.5265, 0.5203], ["O", 0.1976, 0.4539, 0.9575], ["O", 0.4496, 0.677, 0.8145], ["O", 0.5163, 0.0861, 0.6972], ["O", 0.6984, 0.5331, 0.7661], ["Hf", 0.6693, 0.1754, 0.7065], ["O", 0.9834, 0.3242, 0.964], ["O", 0.2704, 0.3181, 0.7981], ["Hf", 0.1301, 0.5615, 0.6501], ["O", 0.2513, 0.0705, 0.7984], ["O", 0.3841, 0.3635, 0.9899], ["Hf", 0.2609, 0.7105, 0.8195], ["O", 0.4318, 0.0099, 0.5125], ["Hf", 0.9815, 0.3428, 0.7163], ["O", 0.5318, 0.4503, 0.8107], ["Hf", 0.139, 0.4299, 0.8236], ["O", 0.0942, 0.6306, 0.8502], ["Hf", 0.6478, 0.7529, 0.8947], ["Hf", 0.8816, 0.0484, 0.8788], ["O", 0.8849, 0.3505, 0.651], ["Hf", 0.7856, 0.5015, 0.6385], ["O", 0.1181, 0.7247, 0.6774], ["Hf", 0.2997, 0.7677, 0.694], ["O", 0.9626, 0.615, 0.6201], ["O", 0.3499, 0.8466, 0.6312], ["O", 0.1085, 0.6408, 0.4885], ["O", 0.6113, 0.615, 0.9858], ["O", 0.3747, 0.3743, 0.4755], ["Hf", 0.5709, 0.2366, 0.9021], ["O", 0.303, 0.6211, 0.8922], ["O", 0.1432, 0.1489, 0.9771], ["O", 0.3005, 0.5955, 0.6681], ["O", 0.5438, 0.8232, 0.5666], ["O", 0.7173, 0.6452, 0.6719], ["O", 0.2171, 0.3297, 0.8749], ["Ti", 0.4533, 0.9693, 0.6494], ["Hf", 0.858, 0.3843, 0.9095], ["Hf", 0.6425, 0.7455, 0.6114], ["O", 0.0531, 0.2012, 0.6585], ["O", 0.8739, 0.8562, 0.4786], ["O", 0.1075, 0.8307, 0.8069], ["Hf", 0.3814, 0.8836, 0.559], ["O", 0.4456, 0.0436, 0.5987], ["O", 0.1948, 0.1097, 0.8841], ["O", 0.9408, 0.1159, 0.5786], ["O", 0.8974, 0.5111, 0.7047], ["O", 0.7967, 0.7261, 0.8617], ["Hf", 0.5727, 0.8814, 0.7288], ["O", 0.6841, 0.1909, 0.6382], ["O", 0.4829, 0.957, 0.7794], ["Hf", 0.7296, 0.5022, 0.5276]]}, "structure_after_r2scan": {"lattice_angstrom": [[11.229, 0.0, 0.0], [0.0, 11.229, 0.0], [0.0, 0.0, 30.561]], "sites_fractional": [["Ge", 0.9778, 0.9637, 0.4572], ["Ge", 0.2699, 0.2689, 0.4588], ["Ge", 0.0053, 0.529, 0.4625], ["Ge", 0.2323, 0.7322, 0.464], ["Ge", 0.5174, 0.0362, 0.4634], ["Ge", 0.7255, 0.2445, 0.4538], ["Ge", 0.4926, 0.4695, 0.4585], ["Ge", 0.7656, 0.7591, 0.4557], ["Ge", 0.372, 0.125, 0.4125], ["Ge", 0.3737, 0.619, 0.4182], ["Ge", 0.8712, 0.1199, 0.4164], ["Ge", 0.8723, 0.6252, 0.4088], ["Si", 0.1221, 0.3806, 0.4188], ["Si", 0.1282, 0.8702, 0.4136], ["Si", 0.6198, 0.3722, 0.4064], ["Si", 0.6217, 0.8822, 0.4184], ["Si", 0.2487, 0.9967, 0.3684], ["Si", 0.2471, 0.4989, 0.3701], ["Si", 0.7466, 0.9982, 0.3694], ["Si", 0.748, 0.4966, 0.366], ["Ge", 0.9998, 0.2515, 0.371], ["Ge", 0.0053, 0.7505, 0.3661], ["Ge", 0.4956, 0.2468, 0.3647], ["Ge", 0.4985, 0.7531, 0.3713], ["Ge", 0.1264, 0.1236, 0.3215], ["Ge", 0.3736, 0.3764, 0.3215], ["Ge", 0.1264, 0.6236, 0.3215], ["Ge", 0.3736, 0.8764, 0.3215], ["Ge", 0.6264, 0.1236, 0.3215], ["Ge", 0.8736, 0.3764, 0.3215], ["Ge", 0.6264, 0.6236, 0.3215], ["Ge", 0.8736, 0.8764, 0.3215], ["Ge", 0.0014, 0.9986, 0.2745], ["Ge", 0.2486, 0.2514, 0.2745], ["Ge", 0.0014, 0.4986, 0.2745], ["Ge", 0.2486, 0.7514, 0.2745], ["Ge", 0.5014, 0.9986, 0.2745], ["Ge", 0.7486, 0.2514, 0.2745], ["Ge", 0.5014, 0.4986, 0.2745], ["Ge", 0.7486, 0.7514, 0.2745], ["Ge", 0.3736, 0.1236, 0.2286], ["Ge", 0.3736, 0.6236, 0.2286], ["Ge", 0.8736, 0.1236, 0.2286], ["Ge", 0.8736, 0.6236, 0.2286], ["Si", 0.1264, 0.3764, 0.2286], ["Si", 0.1264, 0.8764, 0.2286], ["Si", 0.6264, 0.3764, 0.2286], ["Si", 0.6264, 0.8764, 0.2286], ["Si", 0.2486, 0.9986, 0.1837], ["Si", 0.2486, 0.4986, 0.1837], ["Si", 0.7486, 0.9986, 0.1837], ["Si", 0.7486, 0.4986, 0.1837], ["Ge", 0.0014, 0.2514, 0.1837], ["Ge", 0.0014, 0.7514, 0.1837], ["Ge", 0.5014, 0.2514, 0.1837], ["Ge", 0.5014, 0.7514, 0.1837], ["Ge", 0.1264, 0.1236, 0.1378], ["Ge", 0.3736, 0.3764, 0.1378], ["Ge", 0.1264, 0.6236, 0.1378], ["Ge", 0.3736, 0.8764, 0.1378], ["Ge", 0.6264, 0.1236, 0.1378], ["Ge", 0.8736, 0.3764, 0.1378], ["Ge", 0.6264, 0.6236, 0.1378], ["Ge", 0.8736, 0.8764, 0.1378], ["Ge", 0.998, 0.0014, 0.0893], ["Ge", 0.2541, 0.2444, 0.0955], ["Ge", 0.9993, 0.5008, 0.0907], ["Ge", 0.2504, 0.7522, 0.0882], ["Ge", 0.5088, 0.9921, 0.0882], ["Ge", 0.756, 0.2486, 0.0894], ["Ge", 0.5009, 0.4993, 0.0878], ["Ge", 0.7507, 0.7527, 0.0888], ["Ge", 0.3681, 0.1156, 0.0481], ["Ge", 0.3618, 0.6174, 0.0384], ["Ge", 0.8508, 0.0989, 0.0393], ["Ge", 0.8712, 0.6218, 0.0419], ["Si", 0.133, 0.3687, 0.0527], ["Si", 0.1332, 0.8867, 0.0428], ["Si", 0.6375, 0.3775, 0.043], ["Si", 0.6413, 0.8793, 0.0363], ["Si", 0.2322, 0.0316, 0.9957], ["Si", 0.2706, 0.4433, 0.0025], ["Si", 0.7751, 0.9031, 0.972], ["Si", 0.7242, 0.5268, 0.9953], ["Ge", 0.0069, 0.2343, 0.0141], ["Ge", 0.003, 0.7589, 0.0014], ["Ge", 0.4901, 0.252, 0.0086], ["Ge", 0.5142, 0.7342, 0.9974], ["Hf", 0.2243, 0.2593, 0.6644], ["Hf", 0.7945, 0.6354, 0.7297], ["Hf", 0.6971, 0.3624, 0.7991], ["O", 0.8077, 0.2577, 0.7591], ["Hf", 0.0672, 0.9795, 0.5684], ["O", 0.491, 0.2617, 0.5737], ["O", 0.736, 0.5873, 0.5853], ["O", 0.0249, 0.4088, 0.7739], ["O", 0.3654, 0.2573, 0.7108], ["O", 0.5073, 0.1705, 0.9591], ["O", 0.9586, 0.9369, 0.7488], ["O", 0.7501, 0.3657, 0.5802], ["O", 0.1782, 0.5627, 0.5831], ["Hf", 0.1048, 0.2512, 0.9201], ["Hf", 0.4575, 0.4953, 0.6601], ["Hf", 0.9507, 0.7371, 0.8405], ["Hf", 0.1351, 0.5675, 0.9161], ["O", 0.2443, 0.1966, 0.6068], ["O", 0.1117, 0.4013, 0.6839], ["O", 0.7994, 0.4034, 0.8491], ["Ti", 0.9484, 0.7921, 0.6379], ["O", 0.4848, 0.7929, 0.9405], ["Hf", 0.0482, 0.773, 0.7392], ["O", 0.7681, 0.0163, 0.8325], ["Hf", 0.4019, 0.9197, 0.9039], ["O", 0.9038, 0.7556, 0.6966], ["O", 0.8423, 0.0895, 0.6971], ["O", 0.567, 0.5869, 0.889], ["Hf", 0.3613, 0.0796, 0.7415], ["O", 0.2467, 0.2039, 0.51], ["O", 0.0004, 0.9553, 0.6427], ["O", 0.2207, 0.6994, 0.7551], ["O", 0.6837, 0.0372, 0.7571], ["O", 0.7856, 0.3535, 0.4884], ["Hf", 0.8723, 0.0785, 0.7731], ["Hf", 0.0563, 0.0373, 0.7014], ["Ti", 0.5344, 0.6183, 0.7672], ["O", 0.5925, 0.8594, 0.6626], ["O", 0.3002, 0.7765, 0.5133], ["O", 0.9883, 0.073, 0.8252], ["O", 0.949, 0.1954, 0.8963], ["O", 0.0524, 0.9905, 0.5061], ["Hf", 0.5854, 0.0414, 0.821], ["O", 0.2822, 0.8567, 0.8615], ["O", 0.6361, 0.2128, 0.8383], ["O", 0.9861, 0.8921, 0.8772], ["O", 0.5916, 0.2941, 0.7437], ["O", 0.2746, 0.5215, 0.8145], ["Hf", 0.4232, 0.3488, 0.7619], ["O", 0.3174, 0.4034, 0.6414], ["O", 0.4514, 0.0858, 0.8739], ["O", 0.9202, 0.6873, 0.7788], ["O", 0.4579, 0.7286, 0.7289], ["Hf", 0.4305, 0.5148, 0.8624], ["Ti", 0.6249, 0.2843, 0.6033], ["O", 0.7705, 0.0051, 0.9337], ["O", 0.7401, 0.6591, 0.4981], ["O", 0.8091, 0.8082, 0.6165], ["O", 0.2427, 0.9898, 0.5668], ["O", 0.7136, 0.273, 0.9241], ["O", 0.4641, 0.5027, 0.7285], ["O", 0.3032, 0.9737, 0.9546], ["O", 0.6606, 0.7475, 0.7571], ["O", 0.7306, 0.781, 0.9487], ["Hf", 0.038, 0.6272, 0.5578], ["O", 0.1602, 0.8933, 0.7139], ["O", 0.2247, 0.1004, 0.699], ["O", 0.5638, 0.8919, 0.8668], ["O", 0.505, 0.6138, 0.6197], ["O", 0.0345, 0.7977, 0.5784], ["Hf", 0.8811, 0.1515, 0.6342], ["Hf", 0.3494, 0.1526, 0.5591], ["O", 0.4338, 0.3381, 0.8806], ["O", 0.6211, 0.1472, 0.4814], ["O", 0.0165, 0.1683, 0.7466], ["Hf", 0.3121, 0.1934, 0.8422], ["O", 0.609, 0.3897, 0.6493], ["O", 0.445, 0.1779, 0.7927], ["O", 0.0623, 0.6876, 0.9524], ["O", 0.7938, 0.4978, 0.9502], ["O", 0.9161, 0.883, 0.9823], ["O", 0.031, 0.4275, 0.891], ["Hf", 0.1337, 0.9776, 0.8391], ["O", 0.5709, 0.4872, 0.5076], ["O", 0.3858, 0.9247, 0.7055], ["O", 0.9405, 0.5166, 0.5174], ["O", 0.1956, 0.4406, 0.956], ["O", 0.4414, 0.6689, 0.8151], ["O", 0.5242, 0.0745, 0.6973], ["O", 0.6902, 0.528, 0.7684], ["Hf", 0.6739, 0.1701, 0.7069], ["O", 0.9788, 0.3166, 0.9646], ["O", 0.2604, 0.3087, 0.7937], ["Hf", 0.1642, 0.5429, 0.647], ["O", 0.2471, 0.0592, 0.798], ["O", 0.3855, 0.3643, 0.9903], ["Hf", 0.2539, 0.7013, 0.82], ["O", 0.4371, 0.0077, 0.5133], ["Hf", 0.9661, 0.331, 0.7177], ["O", 0.5203, 0.4437, 0.809], ["Hf", 0.1303, 0.422, 0.8229], ["O", 0.086, 0.6185, 0.8504], ["Hf", 0.641, 0.7446, 0.8953], ["Hf", 0.8777, 0.0345, 0.8821], ["O", 0.8551, 0.319, 0.6589], ["Hf", 0.7983, 0.4873, 0.6384], ["O", 0.1142, 0.7019, 0.6748], ["Hf", 0.2925, 0.7701, 0.6951], ["O", 0.9614, 0.58, 0.6182], ["O", 0.353, 0.8397, 0.6304], ["O", 0.1083, 0.6422, 0.4881], ["O", 0.6055, 0.6051, 0.9853], ["O", 0.3789, 0.3725, 0.476], ["Hf", 0.5594, 0.229, 0.9018], ["O", 0.294, 0.6112, 0.8914], ["O", 0.1409, 0.1422, 0.9776], ["O", 0.3146, 0.6082, 0.671], ["O", 0.5498, 0.8142, 0.5679], ["O", 0.7063, 0.6176, 0.6712], ["O", 0.2067, 0.3183, 0.872], ["Ti", 0.4619, 0.9547, 0.6477], ["Hf", 0.851, 0.37, 0.9103], ["Hf", 0.6391, 0.7251, 0.612], ["O", 0.0417, 0.1934, 0.6632], ["O", 0.8764, 0.8554, 0.4778], ["O", 0.1004, 0.8194, 0.807], ["Hf", 0.3878, 0.8738, 0.5569], ["O", 0.4552, 0.0325, 0.5979], ["O", 0.1911, 0.1003, 0.8837], ["O", 0.9511, 0.11, 0.5785], ["O", 0.8783, 0.4935, 0.7056], ["O", 0.7887, 0.7246, 0.8606], ["Hf", 0.5659, 0.8795, 0.73], ["O", 0.6915, 0.1586, 0.6361], ["O", 0.4743, 0.9543, 0.78], ["Hf", 0.7384, 0.4962, 0.5254]]}, "definitions": "The barrier for holes is the channel's valence edge less the insulator's, and that for electrons is the insulator's conduction edge less the channel's. By our own rule, the glass's valence edge passes over one filled level for every 20 anions, which in oxides usually puts it 0.2 to 0.7 eV under the highest, and with nitrogen can put it further. Its conduction edge passes over up to as many empty levels that are spread over fewer than ten atoms.", "run_times": ["r²SCAN and HSE06 on the channel's crystal in our DFT code (8 atoms): 227 s on 16 vCPUs (AMD EPYC).", "melt, quench and vibrations of the glass with PET-MAD, 6 runs (99 atoms): 1,401 to 1,451 s each on 4 vCPUs (AMD EPYC).", "r²SCAN relaxation of the glass in our DFT code, 6 runs (99 atoms): 182 to 562 s each on 16 vCPUs (AMD EPYC).", "levels of the glass in our DFT code, once with HSE06 and twice with dielectric-dependent PBE0, 6 runs (99 atoms): 435 to 839 s each on 16 vCPUs (AMD EPYC, Intel Xeon).", "melt and quench of the insulator on the channel with PET-MAD, 10 runs (224 atoms): 720 to 3,553 s each on 16 vCPUs (AMD EPYC, Intel Xeon).", "r²SCAN relaxation of the stack in our DFT code, 10 runs (224 atoms): 289 to 1,115 s each on 16 vCPUs (AMD EPYC, Intel Xeon)."]}